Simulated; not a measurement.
{"formula": "MgZrCl6", "space_group": "P-31c", "property": "spin–orbit splittings at the band edges", "method": {"name": "r²SCAN with spin–orbit coupling", "program": "dft", "known_error": "In our tests on 11 semiconductors with no atom heavier than tellurium, r²SCAN's split-off energies were typically 5% under the measured ones (in Carrier and Wei, arXiv:cond-mat/0403409), while its gaps are usually too narrow, and its spin splittings have had only one test against measurement (Sakano et al., arXiv:1205.3005)."}, "notes": ["The bands, and so the gap, were made self-consistent with spin–orbit coupling, with no atom moved.", "The crystal has an inversion, which with time reversal keeps every level twofold, so no band's spins are split.", "Coordinates of k are in the reciprocal axes of the conventional cell.", "The remaining notes are on the crystal's structure and ground state.", "The gap of a halide in r²SCAN+rVV10 is typically 25 to 35% too narrow, by our tests."], "structure": {"cell": {"a": 6.328, "c": 11.719}, "sites": [["Mg", "2a", 0, 0, 0.25], ["Zr", "2c", "1/3", "2/3", 0.25], ["Cl", "12i", 0.0228, 0.3358, 0.1294]], "relaxed_in": "r²SCAN+rVV10", "starting_structure": "a calculated one, made by putting other elements into a structure from the Materials Project or the Crystallography Open Database and relaxing it with the learned potential PET-OMat"}, "values": {"r²SCAN_gap_without_the_coupling_eV": 3.99, "r²SCAN_gap_with_the_coupling_eV": 3.97, "valence_top_at": "near k = (0.08, 0, 0)", "conduction_bottom_at": "K", "valence_spin_splitting_meV": 0, "valence_spin_splitting_coefficient_α_eV_Å": 0, "conduction_spin_splitting_meV": 0, "conduction_spin_splitting_coefficient_α_eV_Å": 0}, "ground_state": {"method": "r²SCAN+rVV10", "program": "dft", "energy_above_hull_meV_per_atom": 0, "magnetic_order": "none"}, "notes_on_the_results": {"notes": ["Without the coupling, neither edge is a threefold level that lies clear of the other bands, so no split-off energy is given."]}, "run_times": {"this_property": ["r²SCAN single point, 2 runs (16 atoms): 7 s (32 k-points) and 19 s (144 k-points) on 4 vCPUs.", "r²SCAN single point with band energies, 2 runs (16 atoms, 32 k-points): 10 s (bands at 40 k-points) and 10 s (bands at 41 k-points) on 16 vCPUs (AMD EPYC).", "r²SCAN+SOC single point with band energies (16 atoms, 32 k-points, with a search for the band edges over many further k-points): 12 s on 16 vCPUs (AMD EPYC).", "Together these used 10 vCPU-minutes."]}}